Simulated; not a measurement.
{"formula": "Sr2NiCuAl4", "space_group": "Amm2", "property": "orbital make-up of the electronic states", "method": {"name": "r²SCAN, with Löwdin's projections of the states", "program": "our DFT code", "known_error": "In our tests on 61 crystals, our DFT code and VASP agreed within 0.05 eV on a centre and 1 point on a share nine times in ten, but another choice of orbitals often changes a share by 10 to 60% of itself, and typically moves a centre by 0.1 eV, or by 0.3 for an early metal's d and 0.7 for a metal's p."}, "notes": ["Our DFT code projects the states on free atoms' orbitals, made orthogonal by Löwdin's method, and our own script averages over energy, so counts and shares are approximate.", "A shell's centre is the mean energy of the middle 80% of its filled states, over all its element's atoms, and its marks are the means around their 10% and 90% points. Its count includes its share of the bonds, so a formally empty shell has one too.", "Energies are from the Fermi level, and states are counted down to −12 eV, or −17 for Al 3p. A shell may have gaps between its marks, so its centre is a mean and needn't be a level. Weight in a distant band can pull a mark far out, and the centre too.", "Densities of states are of both spins, and are converged to about 5%, except beside narrow peaks and in dips. Those at the Fermi level are averaged over about 0.1 eV, so beside a steep edge they take in its tail.", "The rest of the states lies in shells that aren't named, such as most elements' outer s, or in no orbital, as between the atoms. Most metals' empty p shells aren't projected on, so their neighbours' counts and shares take in part of that weight.", "The empty d shell of Sr is projected on for the shares, and not for the counts.", "The d shell of Sr is wide enough to take in part of the neighbours' states, so its weight at the Fermi level can be too high."], "values": {"filled_shells": {"Ni 3d": {"electrons_per_atom": 9.0, "centre_eV": -2.01, "lower_mark_eV": -3.0, "upper_mark_eV": -1.1}, "Cu 3d": {"electrons_per_atom": 9.7, "centre_eV": -3.74, "lower_mark_eV": -4.4, "upper_mark_eV": -3.0}, "Al 3p": {"electrons_per_atom": 2.6, "centre_eV": -2.63, "lower_mark_eV": -6.3, "upper_mark_eV": -0.5}}, "states_at_the_fermi_level_per_eV_per_atom": 0.46, "mean_states_per_eV_per_atom_in_ranges_from_the_fermi_level": {"−1.5 to 0 eV": 0.58, "−0.3 to 0 eV": 0.46, "0 to 0.3 eV": 0.44, "0 to 1.5 eV": 0.35}, "shares_at_the_fermi_level_percent": {"Al 3p": 45, "Sr 4d": 29, "Ni 3d": 10, "Cu 3d": 2, "the rest": 14}, "states_at_the_fermi_level_per_eV_per_atom_of_its_element": {"Sr 4d": 0.53, "Ni 3d": 0.37, "Cu 3d": 0.076, "Al 3p": 0.41}}, "structure": {"cell": {"a": 7.19, "b": 4.118, "c": 11.485}, "sites": [["Sr", "2a", 0, 0, 0], ["Sr", "2b", 0.5, 0, 0.0878], ["Ni", "2a", 0, 0, 0.2673], ["Cu", "2b", 0.5, 0, 0.8154], ["Al", "4c", 0.182, 0, 0.7274], ["Al", "4c", 0.308, 0, 0.3594]], "relaxed_in": "r²SCAN", "starting_structure": "a calculated one from the Open Quantum Materials Database"}, "ground_state": {"method": "r²SCAN", "program": "our DFT code", "energy_above_hull_meV_per_atom": 10, "magnetic_order": "none"}, "notes_on_the_results": {"notes": ["Within 1.5 eV of the Fermi level the density of states, per eV and atom and averaged over about 0.1 eV, is highest (0.79) at −1.05 eV. Within 1.5 eV of the Fermi level it is lowest (0.25) at +0.90 eV."]}, "run_times": {"this_property": ["Our DFT code, r²SCAN single point with density of states, 2 runs (8 atoms, 405 k-points, 2,601-point k-mesh for the density of states): 38 to 43 s each on 16 vCPUs (AMD EPYC).", "Of these, the runs added for the analysis of the shells (methods run: r²SCAN) used 11 vCPU-minutes.", "Of these, the runs added for the analysis of the Fermi level (methods run: r²SCAN) used 10 vCPU-minutes.", "A calculation may also rest on runs that weren't added for it."]}}